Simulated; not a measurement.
{"formula": "Ba3Cr2ZrO9", "space_group": "C2", "property": "effective masses", "method": {"name": "r²SCAN+U without spin–orbit coupling or phonons, as the bare bands' conductivity masses, averaged over each edge's carriers at 300 K", "program": "The DFT code and BoltzTraP2 26.3.1"}, "notes": ["A carrier's mass is the harmonic mean over directions.", "The distance to the next band is the least at one k-point, among the states within 0.1 eV of the edge.", "The moments are held in their order, which a real crystal may have lost at 300 K. Another order, even of nearly the same energy, can halve or double a heavy mass.", "Values are capped at 50 mₑ. A heavier mass is only rough, and the interpolation's noise can make it far too light.", "These masses can depend strongly on the U, and with the same U two codes differed by a quarter in one of our tests. Real carriers in such a crystal may hop as small polarons, which are left out.", "The remaining notes are on the crystal's structure and ground state.", "r²SCAN+U can choose the wrong magnetic order, or give one to a crystal that really has none.", "With a U, an order of the d orbitals can distort a crystal far more than it really does."], "caution": "Some of these results are doubtful; see the notes after them.", "values": {"electron_mass_mₑ": 18, "electron_masses_by_direction_mₑ": {"along b": 10, "along a": 22, "normal to the ab plane": "over 50"}, "electron_density_of_states_mass_mₑ": 15, "effective_density_of_conduction_states_at_300_K_per_cm3": 1.5e+21, "distance_to_the_next_conduction_band_of_its_spin_eV": 0.0, "hole_mass_mₑ": 5.5, "hole_masses_by_direction_mₑ": {"along b": 2.4, "at 15° from [10−1]": 8.5, "at 4° from [101]": "over 50"}, "hole_density_of_states_mass_mₑ": 8.3, "effective_density_of_valence_states_at_300_K_per_cm3": 6e+20, "distance_to_the_next_valence_band_of_its_spin_eV": 0.03}, "structure": {"cell": {"a": 9.778, "b": 5.708, "c": 6.96, "beta": 90.84}, "sites": [["Ba", "2a", 0, 0, 0], ["Ba", "4c", 0.1672, 0.4998, 0.6738], ["Cr", "4c", 0.1652, 0.4937, 0.1616], ["Zr", "2b", 0, 0.9998, 0.5], ["O", "2a", 0, 0.5063, 0], ["O", "4c", 0.0844, 0.2565, 0.3252], ["O", "4c", 0.0855, 0.7391, 0.3239], ["O", "4c", 0.177, 0.0025, 0.676], ["O", "4c", 0.2454, 0.2657, 0.0071]], "relaxed_in": "r²SCAN+U (U = 1 eV on Cr)", "starting_structure": "a calculated one from the Alexandria database"}, "ground_state": {"method": "r²SCAN+U", "program": "dft", "energy_above_hull_meV_per_atom": 67, "magnetic_order": "antiferromagnetic"}, "notes_on_the_results": {"notes": ["Electrons: 10.0 mₑ along b, 22.2 along a and 53 normal to the ab plane, with a harmonic mean of 18.3. Their density-of-states mass, with all bands and valleys, is 15.5 mₑ. At the edge's own wavevector, the next band of its spin lies 0.04 eV higher. Among the states within 0.1 eV of the edge, that vertical distance falls to zero.", "Holes: 2.40 mₑ along b, 8.51 at 15° from [10−1] and 83 at 4° from [101], with a harmonic mean of 5.49. Their density-of-states mass, with all bands and valleys, is 8.34 mₑ. At the edge's own wavevector, the next band of its spin lies 0.10 eV lower. Among the states within 0.1 eV of the edge, that vertical distance falls to about 0.03 eV.", "The gap of these bands, 0.74 eV, is well under HSE06's, 2.30, but HSE06 can overstate the gaps of such compounds, so either may be the nearer.", "The magnetic cell is twice as large as the crystal's primitive cell. That folds the bands, so the next band can be the same one, brought from another wavevector.", "The remaining notes are on the crystal's structure and ground state.", "The crystal's relaxation began in space group P-3m1 with 15 atoms in the primitive cell, and didn't keep that symmetry.", "In our tests on oxides of tetravalent or pentavalent Cr, so narrow a gap in r²SCAN with a U was typically a quarter of HSE06's. So it may be several times too narrow, though the only one that we could set against measurement was too wide."], "on_the_method": {"known_error": "We have no test on magnets or on bands as narrow as its electrons' and holes', whose masses depend strongly on the functional and the U, and whose real carriers often hop as small polarons."}}, "run_times": {"this_property": ["r²SCAN+U single point with band energies, 5 runs (30 atoms, 128 k-points, spin-polarised): from 52 s (bands at 1 k-point) to 4.7 min (bands at 320 k-points) on 16 vCPUs (AMD EPYC), summing to 15 min.", "BoltzTraP2, band interpolation and Boltzmann transport (30 atoms, 12 bands, 277 irreducible k-points): 6 s on 4 vCPUs (AMD EPYC).", "Together these used 3.9 vCPU-hours."]}}